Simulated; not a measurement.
{"formula": "CaNiSi", "space_group": "C2/m", "property": "Bader charges", "method": {"name": "r²SCAN, with Bader's analysis of the density", "program": "our DFT code", "known_error": "In our tests on over 100 crystals, our DFT code's and VASP's mean charges of an element differed by 0.01 e in the median, and by about 0.3 e at most, in perchlorates, where our DFT code's match a calculation with all the electrons."}, "notes": ["A Bader charge is not an oxidation state: in a salt it's usually smaller, and in an alloy it also counts how the atoms share the space.", "Our own script averages the atoms' charges, and gives any maximum of the density on a bond between two like atoms of a non-metal or metalloid to those atoms.", "Electrons between the atoms, as in an electride, count as an atom's unless the density has a maximum there."], "values": {"mean_charges_e": {"Ca": 1.36, "Ni": -0.83, "Si": -0.54}, "mean_basin_volumes_Å3": {"Ca": 14.4, "Ni": 20.2, "Si": 21.8}}, "structure": {"cell": {"a": 10.485, "b": 4.034, "c": 7.003, "beta": 130.37}, "sites": [["Ca", "4i", 0.0598, 0, 0.3268], ["Ni", "4i", 0.2668, 0, 0.1355], ["Si", "4i", 0.3425, 0, 0.8967]], "relaxed_in": "r²SCAN", "starting_structure": "a calculated one from the Alexandria database"}, "ground_state": {"method": "r²SCAN", "program": "our DFT code", "energy_above_hull_meV_per_atom": 56, "magnetic_order": "none"}, "notes_on_the_results": {"notes": ["The remaining notes are on the crystal's structure and ground state.", "The crystal lies 56 meV per atom above another structure of this formula, one built by analogy with a form of CaPdSi, in space group P2_1/c."]}, "run_times": {"this_property": ["Our DFT code, r²SCAN single point with Bader charges (6 atoms, 756 k-points): 37 s on 4 vCPUs (Intel Xeon)."]}}